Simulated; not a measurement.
{"formula": "ZrMn6GaSn5", "space_group": "P-6m2", "property": "surface energy and work function", "of": {"face": "(0 0 0 1)", "terminations": ["2 Sn, with Sn at 1.53 Å beneath it as cut", "Sn, with 3 Mn at 0.82 Å beneath it as cut"]}, "method": {"name": "r²SCAN on a slab", "program": "dft", "known_error": "In our r²SCAN tests on four faces of Fe and Ni, work functions were 0.25 to 1.0 eV too low, and Fe's mean surface energy matched measurement; other magnets' are untested."}, "notes": ["Those differ slightly, which adds to the error of any difference between the runs, and can by itself fail a check.", "The slab was started in the crystal's magnetic order, and no other was tried at the face.", "The surface stress is rough: in our test on one face of a metal, it went from 0.8 to 1.9 N/m with the mesh and the thickness.", "The moments are sizes, for each element's outermost atoms, however deep those lie. Each is within a sphere whose radius is about 0.4 of its atom's shortest bond, so a change in that bond at the face changes the value by that alone.", "The cut breaks 26.7 Sn–Sn (3.05 to 3.56 Å) and 22.9 Mn–Sn (2.79 to 2.86 Å) bonds per nm², for the two new faces together.", "The slab's two sides differ, so its energy and stress are their means, and any pair of numbers is in the order of the terminations.", "The slab is bare and stoichiometric. A learned potential (PET-OMat) chose its cut and starting positions, from which r²SCAN relaxed it, with its middle held. A reconstruction may have been missed, and no other thickness was tried.", "The values leave out spin–orbit coupling.", "The remaining notes are on the crystal's structure and ground state.", "r²SCAN puts grey tin, the reference for Sn, about 0.1 eV per atom too far below white tin, the metal (against the real difference in Mehl et al., arXiv:2010.07168). So a metal's formation energy can be about 0.1 eV too high for each Sn atom, as our fit to measured intermetallics also finds, with a wide scatter. That changes its energy above the hull only where elemental Sn is a competing phase.", "r²SCAN can give a metal moments that are too large, or that the real one lacks, and can choose the wrong order.", "r²SCAN's large moments on Mn made several metals' volumes over 5% too large in our tests."], "caution": "The crystal's structure or ground state is in some doubt; see the notes after the results.", "structure": {"cell": {"a": 5.506, "c": 8.987}, "sites": [["Zr", "1a", 0, 0, 0], ["Mn", "6n", 0.4966, 0.5034, 0.2395], ["Ga", "1c", "1/3", "2/3", 0], ["Sn", "1d", "1/3", "2/3", 0.5], ["Sn", "1e", "2/3", "1/3", 0], ["Sn", "1f", "2/3", "1/3", 0.5], ["Sn", "2g", 0, 0, 0.3302]], "relaxed_in": "r²SCAN", "starting_structure": "a calculated one from the Materials Project", "slab": {"atoms": 52, "thickness_A": 18.0, "surface_cell": {"a": 5.53, "b": 9.5, "gamma": 90.0}}}, "values": {"mean_surface_energy_J_per_m2": 0.76, "work_function_eV": [4.55, 4.7], "mean_tensile_surface_stress_averaged_over_directions_N_per_m": 1.4, "outer_atoms_move_out_from_slab_middle_A": [{"Sn": 0.13}, {"Sn": 0.06}], "moment_within_spheres_of_topmost_atoms_μB": [{"Mn": 3.68}, {"Mn": 3.9}], "their_moment_within_spheres_in_the_crystal_μB": [{"Mn": 3.52}, {"Mn": 3.52}]}, "ground_state": {"method": "r²SCAN", "program": "dft", "energy_above_hull_meV_per_atom": 18, "magnetic_order": "antiferromagnetic"}, "notes_on_the_results": {"notes": ["Another cut of this face gives 0.85 J/m².", "The remaining notes are on the crystal's structure and ground state.", "In its magnetic order, a distortion strains the crystal by up to 0.4% and shifts atoms by up to 0.08 Å, which is averaged out in the structure that is given."]}, "run_times": {"this_property": ["The learned potential PET-OMat, first guess at the structure, which DFT may not use (26 atoms): 16 s on 4 vCPUs (AMD EPYC).", "The learned potential PET-OMat, screening and relaxations of candidate slabs, 3 runs (at most 96 atoms): from 30 s (1 face) to 70 s (6 faces) on 16 vCPUs (Intel Xeon), summing to 2.5 min.", "r²SCAN relaxation in a fixed cell, 4 runs (spin-polarised, cell with vacuum): from 3.9 min to 8.1 min (both of those: 52 atoms, 28 k-points, 5 steps) on 16 vCPUs (AMD EPYC), summing to 27 min.", "r²SCAN single point (52 atoms, 60 k-points, spin-polarised, cell with vacuum): 62 s on one H100 GPU.", "r²SCAN single point, 4 runs (spin-polarised): from 3.7 min (52 atoms, 60 k-points, cell with vacuum) to 9.5 min (78 atoms, 36 k-points, cell with vacuum) on 32 vCPUs, summing to 24 min.", "r²SCAN single point (52 atoms, 60 k-points, spin-polarised, cell with vacuum): 6.2 min on 16 vCPUs (AMD EPYC).", "r²SCAN single point (26 atoms, 504 k-points, spin-polarised): 11 s on one H100 GPU.", "Together these used 22 vCPU-hours and 73 s of an H100.", "These runs were for 4 cuts of its faces together."]}}